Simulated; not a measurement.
{"formula": "VMo3Rh6", "space_group": "P2_1/m", "property": "orbital make-up of the electronic states", "method": {"name": "r²SCAN, with Löwdin's projections of the states", "program": "our DFT code", "known_error": "In our tests on 61 crystals, our DFT code and VASP agreed within 0.05 eV on a centre and 1 point on a share nine times in ten, but another choice of orbitals often changes a share by 10 to 60% of itself, and typically moves a centre by 0.1 eV, or by 0.3 for an early metal's d and 0.7 for a metal's p."}, "notes": ["Our DFT code projects the states on free atoms' orbitals, made orthogonal by Löwdin's method, and our own script averages over energy, so counts and shares are approximate.", "A shell's centre is the mean energy of the middle 80% of its filled states, over all its element's atoms, and its marks are the means around their 10% and 90% points. Its count includes its share of the bonds, so a formally empty shell has one too.", "Energies are from the Fermi level, and states are counted down to −12 eV, or −17 for V 3d and Mo 4d. A shell may have gaps between its marks, so its centre is a mean and needn't be a level. Weight in a distant band can pull a mark far out, and the centre too.", "Densities of states are of both spins, and are converged to about 5%, except beside narrow peaks and in dips. Those at the Fermi level are averaged over about 0.1 eV, so beside a steep edge they take in its tail.", "The rest of the states lies in shells that aren't named, such as most elements' outer s, or in no orbital, as between the atoms. Most metals' empty p shells aren't projected on, so their neighbours' counts and shares take in part of that weight.", "The remaining notes are on the crystal's structure and ground state.", "r²SCAN can give a metal moments that are too large, or that the real one lacks, and can choose the wrong order."], "caution": "The crystal's structure or ground state is in some doubt; see the notes after the results.", "values": {"filled_shells": {"V 3d": {"electrons_per_atom": 3.8, "centre_eV": -1.92, "lower_mark_eV": -4.6, "upper_mark_eV": -0.4}, "Mo 4d": {"electrons_per_atom": 5.1, "centre_eV": -2.79, "lower_mark_eV": -5.4, "upper_mark_eV": -0.6}, "Rh 4d": {"electrons_per_atom": 8.2, "centre_eV": -3.2, "lower_mark_eV": -5.3, "upper_mark_eV": -1.0}}, "states_at_the_fermi_level_per_eV_per_atom": 0.68, "mean_states_per_eV_per_atom_in_ranges_from_the_fermi_level": {"−1.5 to 0 eV": 1.07, "−0.3 to 0 eV": 0.74, "0 to 0.3 eV": 0.65, "0 to 1.5 eV": 0.86}, "shares_at_the_fermi_level_percent": {"Rh 4d": 47, "Mo 4d": 30, "V 3d": 13, "the rest": 10}, "states_at_the_fermi_level_per_eV_per_atom_of_its_element": {"V 3d": 0.87, "Mo 4d": 0.69, "Rh 4d": 0.53}}, "structure": {"cell": {"a": 7.228, "b": 4.36, "c": 9.442, "beta": 108.55}, "sites": [["V", "2e", 0.0969, 0.25, 0.0715], ["Mo", "2e", 0.3048, 0.25, 0.8701], ["Mo", "2e", 0.702, 0.25, 0.4673], ["Mo", "2e", 0.9026, 0.25, 0.2643], ["Rh", "2e", 0.103, 0.25, 0.5676], ["Rh", "2e", 0.3008, 0.25, 0.3653], ["Rh", "2e", 0.4988, 0.25, 0.1691], ["Rh", "2e", 0.5001, 0.25, 0.6685], ["Rh", "2e", 0.7068, 0.25, 0.9676], ["Rh", "2e", 0.9044, 0.25, 0.7707]], "relaxed_in": "r²SCAN", "starting_structure": "a calculated one from the Alexandria database"}, "ground_state": {"method": "r²SCAN", "program": "our DFT code", "energy_above_hull_meV_per_atom": 19, "magnetic_order": "ferromagnetic", "kind_of_order_is_decided_in_this_method": false}, "notes_on_the_results": {"notes": ["Within 1.5 eV of the Fermi level the density of states, per eV and atom and averaged over about 0.1 eV, is highest (1.35) at −0.95 eV. Within 1.5 eV of the Fermi level it is lowest (0.64) at +0.15 eV.", "The remaining notes are on the crystal's structure and ground state.", "The magnetic order is undecided, since the lowest states are too close to rank with confidence."]}, "run_times": {"this_property": ["Our DFT code, r²SCAN single point with density of states (20 atoms, 160 k-points, 1,200-point k-mesh for the density of states, spin-polarised): 20 min on 16 vCPUs (Intel Xeon)."]}}